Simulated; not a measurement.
{"formula": "Sc8Ge3Se4S", "space_group": "R-3m", "property": "relaxed structure and formation energy", "method": {"name": "r²SCAN", "program": "dft", "known_error": "On compounds other than oxides and halides in our tests, it missed measured formation enthalpies by 0.06 eV per atom and volumes by 1.6% on average. Its competing phases and elements may have used any of our builds. Put on one zero, their energies agreed within 0.13 meV per atom in nine of ten, but about one magnetic run in fifty ended in another state."}, "notes": ["A learned potential took the relaxation's first steps, and DFT finished it. No distortion of lower symmetry was looked for, except any that an order of spins or orbitals brings, so the crystal may be unstable against one.", "The hull is built from a list of measured and predicted phases of these elements, in the same method. Most of those were relaxed by a learned potential and then loosely by DFT, which in a few left the potential's cell as it was.", "In our tests the cohesive energies of 22 transition metals missed by 0.4 eV per atom on average, and a compound carries its elements' errors in proportion.", "The states at the Fermi level are averaged over about 0.1 eV.", "A label such as Sc1 counts that element's sites, in the structure's order.", "The formation energy is relative to hcp Sc (ferromagnetic in r²SCAN, unlike the real metal; the moments lower that metal by about 40 meV per Sc atom), diamond Ge, trigonal Se and orthorhombic S₈.", "Our list of phases has no other structure of this formula, so none was compared."], "values": {"formation_energy_eV_per_atom": -1.589, "energy_above_hull_meV_per_atom": 0, "cohesive_energy_eV_per_atom": 5.15, "band_gap_eV": 0.0, "states_at_fermi_level_per_eV_per_atom": 0.25, "unenhanced_sommerfeld_coefficient_mJ_per_K2_per_mol_of_atoms": 0.6, "density_g_per_cm3": 4.7, "volume_Å3_per_atom": 20.42, "magnetic_order": "none", "dimensions_of_bonding": 3, "is_polar": false, "nearest_neighbours_Å": {"Sc–Ge": 2.67, "Sc–S": 2.69, "Sc–Se": 2.78}, "neighbours": {"Sc1": "3 Ge at 2.69 Å and 3 Se at 2.78 Å", "Sc2": "2 Ge at 2.67 Å, 1 S at 2.69 Å and 3 Se (1 at 2.78 and 2 at 2.80 Å)", "Ge": "6 Sc (4 at 2.67 and 2 at 2.69 Å) [octahedron]", "Se1": "6 Sc at 2.78 Å [SeSc₆ octahedron, angles 87 to 93°]", "Se2": "6 Sc (2 at 2.78 and 4 at 2.80 Å) [SeSc₆ octahedron]", "S": "6 Sc at 2.69 Å [SSc₆ octahedron]"}, "shortest_distances_of_other_pairs_Å": {"Sc–Sc": 3.72, "Ge–Ge": 3.85}, "lowest_mixture_of_other_formulas": [{"formula": "Sc3GeSe2", "space_group": "Immm", "share_of_atoms": 0.75, "formation_energy_eV_per_atom": -1.603, "structure_is_from": "OQMD"}, {"formula": "Sc3GeS2", "space_group": "Immm", "share_of_atoms": 0.188, "formation_energy_eV_per_atom": -1.76, "structure_is_from": "Alexandria"}, {"formula": "ScGe", "space_group": "Cmcm", "share_of_atoms": 0.062, "formation_energy_eV_per_atom": -0.895, "structure_is_from": "the Materials Project"}], "energy_above_that_mixture_meV_per_atom": -1}, "structure": {"cell": {"a": 7.706, "c": 19.062}, "sites": [["Sc", "6c", 0, 0, 0.2459], ["Sc", "18h", 0.1653, 0.8347, 0.0888], ["Ge", "9d", 0.5, 0, 0.5], ["Se", "3a", 0, 0, 0], ["Se", "9e", 0.5, 0, 0], ["S", "3b", 0, 0, 0.5]], "relaxed_in": "r²SCAN", "before_relaxation": {"source": "a calculated one from the Alexandria database", "space_group": "R-3m", "cell": {"a": 7.718, "c": 19.092}, "sites": [["Sc", "6c", 0, 0, 0.2467], ["Sc", "18h", 0.1661, 0.8339, 0.0883], ["Ge", "9d", 0.5, 0, 0.5], ["Se", "3a", 0, 0, 0], ["Se", "9e", 0.5, 0, 0], ["S", "3b", 0, 0, 0.5]]}}, "notes_on_the_results": {"notes": ["Through its 3 Se, Sc1 shares edges with 3 Sc, and corners with 9 Sc (Sc–Se–Sc 87 to 180°). Through its 3 Se and 1 S, Sc2 shares edges with 5 Sc, and corners with 10 Sc (Sc–S/Se–Sc 87 to 180°). That count leaves out Ge.", "No lower state came from starting with parallel spins."]}, "run_times": {"relaxation_and_ground_state": ["The learned potential PET-MAD, first guess at the structure, which DFT may not use (16 atoms): 11 s on 4 vCPUs (AMD EPYC).", "r²SCAN single point, 2 runs (16 atoms): 15 s (5×5×5 k-mesh, light settings) and 16 s (3×3×3 k-mesh, spin-polarised) on 4 vCPUs (AMD EPYC).", "r²SCAN single point, 3 runs (16 atoms): from 7 s (5×5×5 k-mesh, spin-polarised, light settings) to 19 s (9×9×9 k-mesh) on 16 vCPUs (AMD EPYC), summing to 34 s.", "r²SCAN relaxation (16 atoms, 5×5×5 k-mesh, 5 steps): 11 s on 16 vCPUs (AMD EPYC).", "r²SCAN single point with band energies (16 atoms, 5×5×5 k-mesh, bands at 101 k-points): 17 s on 16 vCPUs (AMD EPYC).", "Together these used 19 vCPU-minutes."]}}